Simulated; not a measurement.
{"formula": "TiSe2", "space_group": "P-3m1", "property": "electric field gradients and quadrupole couplings", "method": {"name": "r²SCAN+rVV10", "program": "dft", "known_error": "In our tests on 74 crystals, 83 quadrupole couplings of various elements lay typically 10% from the measured ones, and within 25% four times in five, though small ones can be far off."}, "notes": ["The gradients are for atoms at rest. Vzz is the tensor's principal value of largest size. A coupling is the size of eQVzz/h, for the isotope's tabulated quadrupole moment Q (Stone, IAEA, INDC(NDS)-0833, 2021)."], "caution": "Some of these results are doubtful; see the notes after them.", "structure": {"cell": {"a": 3.543, "c": 6.083}, "sites": [["Ti", "1a", 0, 0, 0], ["Se", "2d", "1/3", "2/3", 0.2501]], "relaxed_in": "r²SCAN+rVV10", "starting_structure": "a guess, made by putting other elements into another crystal's structure, and relaxing or resizing it with learned potentials"}, "values": {"sites": {"Ti": {"Vzz_1e21_V_per_m2": -2.25, "asymmetry": 0.0, "Vzz_axis": "along c", "isotope": "49Ti", "quadrupole_coupling_size_MHz": 13.4, "highest_NQR_line_MHz": 2.88}, "Se": {"Vzz_1e21_V_per_m2": -3.56, "asymmetry": 0.0}}}, "ground_state": {"method": "r²SCAN+rVV10", "program": "dft", "energy_above_hull_meV_per_atom": 0, "magnetic_order": "none"}, "notes_on_the_results": {"notes": ["At Se, a coarser mesh of k-points may change the gradient by up to a quarter, or by 0.04 × 10²¹ V/m² where it is small.", "The remaining notes are on the crystal's structure and ground state.", "The crystal's relaxation began in space group P-3m1 with 9 atoms in the primitive cell, and ended within 0.03 Å of a smaller cell in that group.", "Only estimates put some other structures of this formula higher, so one may still be lower. They rest on stored DFT results in the DFT code's r²SCAN, shifted by a fit to the scale of the DFT code's r²SCAN+rVV10. Only the shift depends on structures that a learned potential relaxed."]}, "run_times": {"this_property": ["r²SCAN+rVV10 single point with electric field gradients, 2 runs (3 atoms): 9 s (7,406 k-points) and 18 s (18,468 k-points) on 16 vCPUs (AMD EPYC)."]}}